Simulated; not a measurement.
{"formula": "BaCa3Pt", "space_group": "Pmn2_1", "property": "electric field gradients and quadrupole couplings", "method": {"name": "r²SCAN+rVV10", "program": "dft", "known_error": "These runs use's own PAW data, which differ from the ground state's."}, "notes": ["The gradients are for atoms at rest. Vzz is the tensor's principal value of largest size. A coupling is the size of eQVzz/h, for the isotope's tabulated quadrupole moment Q (Stone, IAEA, INDC(NDS)-0833, 2021). A site's number counts its element's sites in the structure's order.", "Spin–orbit coupling is left out, which can move the gradients at and beside Pt. In our tests it moved some heavy elements' by next to nothing, and Bi's in Bi₂Se₃ by over half.", "We haven't compared a gradient at Pt with measurement, so the known error doesn't cover it."], "caution": "Some of these results are doubtful; see the notes after them.", "values": {"sites": {"Ba": {"Vzz_1e21_V_per_m2": -3.34, "asymmetry": 0.71, "isotope": "137Ba", "quadrupole_coupling_size_MHz": 19.1, "highest_NQR_line_MHz": 10.3}, "Ca1": {"Vzz_1e21_V_per_m2": -2.35, "asymmetry": 0.1, "isotope": "43Ca", "quadrupole_coupling_size_MHz": 2.31, "highest_NQR_line_MHz": 0.495}, "Ca2": {"Vzz_1e21_V_per_m2": -3.79, "asymmetry": 0.19, "isotope": "43Ca", "quadrupole_coupling_size_MHz": 3.74, "highest_NQR_line_MHz": 0.798}, "Pt": {"Vzz_1e21_V_per_m2": 13.5, "asymmetry": 0.05, "Vzz_axis": "along its bonds to Ba and Ca"}}}, "structure": {"cell": {"a": 8.151, "b": 7.145, "c": 6.767}, "sites": [["Ba", "2a", 0, 0.16, 0], ["Ca", "2a", 0, 0.8201, 0.4905], ["Ca", "4b", 0.2479, 0.3468, 0.4912], ["Pt", "2a", 0, 0.5112, 0.2453]], "relaxed_in": "r²SCAN+rVV10", "starting_structure": "a calculated one from the Alexandria database"}, "ground_state": {"method": "r²SCAN+rVV10", "program": "dft", "energy_above_hull_meV_per_atom": 40, "magnetic_order": null}, "notes_on_the_results": {"notes": ["Among the atoms of Pt, Vzz lies along 2 different directions.", "By Löwdin's projections in the DFT code, Pt's d orbitals hold 9.18 electrons, and dxy + dx²−y² − (dxz + dyz)/2 − dz² is +0.03, with z along the axis of Vzz. These counts move charge from anions to cations, so they compare only between sites with like neighbours, and to about 0.03 electron. A positive imbalance makes Vzz more positive, but uneven p orbitals, which aren't counted, often outweigh it.", "The gradient at Pt is what is left of large parts that cancel.", "At Ba, Ca1 and Ca2, a coarser mesh of k-points may change the gradient by up to a quarter, or by 0.04 × 10²¹ V/m² where it is small."]}, "run_times": {"this_property": ["r²SCAN+rVV10 single point with electric field gradients (10 atoms, 1,008 k-points): 3.3 min on 4 vCPUs (Intel Xeon).", "r²SCAN+rVV10 single point with electric field gradients on a coarser k-mesh as a check (10 atoms, 490 k-points): 3.3 min on 4 vCPUs (Intel Xeon).", "r²SCAN+rVV10 single point (10 atoms, 240 k-points): 29 s on 16 vCPUs (Intel Xeon).", "Together these used 34 vCPU-minutes."]}}